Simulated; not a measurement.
{"formula": "Cs3Ho2YS6", "space_group": "C2/m", "property": "band gap", "method": {"name": "HSE06, without phonons or spin–orbit coupling", "program": "our DFT code", "known_error": "In our tests on six semiconductors with 4f electrons in the core, HSE06's gap was narrower than the measured one, mostly an edge of absorption, by 0.35 eV on average and by up to 0.6."}, "notes": ["HSE06's band edges were sought on its k-mesh, at points where the ground state's bands lie at or near their edges, and where its own levels pointed to a narrower gap. So a place that symmetry doesn't fix is usually taken from those bands, and is only rough.", "Real 4f levels can lie within the gap, and absorb light below it.", "Coordinates of k are in the reciprocal axes of the conventional cell.", "The remaining notes are on the crystal's structure and ground state.", "Ho is calculated as trivalent, with its 4f electrons held in the core, so their moment and levels are left out. Its PAW file is pslibrary's, regenerated with an added f projector that was set by agreement with VASP."], "structure": {"cell": {"a": 7.002, "b": 12.127, "c": 8.349, "beta": 106.24}, "sites": [["Cs", "2a", 0, 0, 0], ["Cs", "4g", 0, 0.3336, 0], ["Ho", "4h", 0, 0.1667, 0.5], ["Y", "2d", 0, 0.5, 0.5], ["S", "4i", 0.2258, 0, 0.6824], ["S", "8j", 0.2284, 0.3325, 0.6825]], "relaxed_in": "r²SCAN+rVV10", "starting_structure": "a calculated one from the Alexandria database"}, "values": {"band_gap_eV": 3.02, "gap_type": "indirect", "valence_top_at": "Γ", "conduction_bottom_at": "zone-boundary point k = (0, 1, 0)", "least_direct_gap_eV": 3.37, "least_direct_gap_at": "near k = (0.5, 0.39, −0.5)"}, "ground_state": {"method": "r²SCAN+rVV10", "program": "our DFT code", "energy_above_hull_meV_per_atom": 3, "band_gap_eV": 2.42, "magnetic_order_without_4f_moments": "none"}, "run_times": {"this_property": ["Our DFT code, HSE06 single point with band energies (12 atoms, 30 k-points, bands at 5 k-points): 2.5 min on 16 vCPUs (Intel Xeon)."]}}